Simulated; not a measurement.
{"formula": "Ba2SiTe4", "space_group": "P2_1/m", "property": "surface energy and band edges", "of": {"face": "(0 0 1)", "termination": "Ba, with Te at 0.47 Å beneath it as cut"}, "method": {"name": "r²SCAN+rVV10 on a slab, with HSE06 for the band edges that are marked so", "program": "dft", "known_error": "In our tests on ten faces, ionisation energies were on average 0.4 eV off in HSE06 and 0.8 in r²SCAN, and up to 1.1 and 1.7 too low (MgO), and seven faces' affinities 0.3 and 0.4 eV off on average, and up to 0.9 and 1.2; the surface energy is untested."}, "notes": ["The cut breaks 10.5 Ba–Te (3.50 to 3.56 Å) bonds per nm², for the two new faces together.", "The slab is bare and stoichiometric. A learned potential (PET-OMat) chose its cut and starting positions, from which r²SCAN+rVV10 relaxed it, with its middle held. A reconstruction may have been missed.", "The remaining notes are on the crystal's structure and ground state.", "The gap in r²SCAN+rVV10 is typically 20 to 30% too narrow, by our tests.", "With spin–orbit coupling a gap in r²SCAN+rVV10 is usually too narrow, so it needn't be nearer the real one than the gap without."], "caution": "The crystal's structure or ground state is in some doubt; see the notes after the results.", "structure": {"cell": {"a": 7.491, "b": 7.601, "c": 9.634, "beta": 108.84}, "sites": [["Ba", "2e", 0.2176, 0.25, 0.0497], ["Ba", "2e", 0.2785, 0.25, 0.575], ["Si", "2e", 0.7911, 0.25, 0.2077], ["Te", "2e", 0.5924, 0.25, 0.3738], ["Te", "2e", 0.6257, 0.25, 0.9354], ["Te", "4f", 0.0093, 0.5076, 0.2702]], "relaxed_in": "r²SCAN+rVV10", "starting_structure": "a calculated one from the Materials Project", "slab": {"atoms": 42, "thickness_A": 27.4, "surface_cell": {"a": 7.49, "b": 7.6, "gamma": 90.0}}}, "values": {"surface_energy_J_per_m2": 0.4, "ionisation_energy_eV": 3.98, "electron_affinity_eV": 2.57, "ionisation_energy_hse06_eV": 4.18, "electron_affinity_hse06_eV": 2.41, "gap_at_face_eV": 1.41, "tensile_surface_stress_averaged_over_directions_N_per_m": 0.3, "outer_atoms_move_out_from_slab_middle_A": {"Ba": -0.4}}, "ground_state": {"method": "r²SCAN+rVV10", "program": "dft", "energy_above_hull_meV_per_atom": 3, "magnetic_order": "none"}, "notes_on_the_results": {"notes": ["The values leave out spin–orbit coupling, which takes the crystal's gap from 1.41 to 1.27 eV, and can move both band edges.", "The remaining notes are on the crystal's structure and ground state.", "Learned potentials relaxed some other structures of this formula and put them higher, and DFT didn't calculate them, so one may still be lower."]}, "run_times": {"this_property": ["The learned potential PET-OMat, first guess at the structure, which DFT may not use (14 atoms): 15 s on 4 vCPUs (AMD EPYC).", "The learned potential PET-OMat, screening and relaxations of candidate slabs, 3 runs (at most 128 atoms): from 49 s (1 face) to 6.0 min (13 faces) on 16 vCPUs (AMD EPYC), summing to 8.2 min.", "r²SCAN+rVV10 relaxation in a fixed cell, 6 runs (cell with vacuum): from 23 s (28 atoms, 6 k-points, 5 steps) to 52 s (42 atoms, 6 k-points, 5 steps) on 16 vCPUs (AMD EPYC), summing to 3.4 min.", "r²SCAN+rVV10 single point, 7 runs (cell with vacuum): from 12 s (28 atoms, 6 k-points) to 26 s (42 atoms, 9 k-points) on 16 vCPUs (AMD EPYC), summing to 2.3 min.", "r²SCAN+rVV10 single point, 5 runs: from 11 s (14 atoms, 3×3×3 k-mesh) to 32 s (28 atoms, 4 k-points, cell with vacuum) on 4 vCPUs (AMD EPYC), summing to 1.7 min.", "r²SCAN+rVV10 single point with band energies, 3 runs (42 atoms, cell with vacuum): from 60 s (6 k-points, bands at 14 k-points) to 69 s (9 k-points, bands at 16 k-points) on 16 vCPUs (AMD EPYC), summing to 3.3 min.", "r²SCAN+rVV10 single point with band energies, 2 runs (14 atoms, bands at 1 k-point): 13 s (18 k-points) and 15 s (30 k-points) on 4 vCPUs (AMD EPYC).", "HSE06 single point with band energies (14 atoms, 30 k-points, bands at 1 k-point): 24 s on 32 vCPUs (AMD EPYC).", "HSE06 single point, 3 runs (28 atoms, 4 k-points, cell with vacuum): 16 to 25 min each on 16 vCPUs (AMD EPYC), summing to 59 min.", "Together these used 21 vCPU-hours.", "These runs were for 3 cuts of its faces together."]}}